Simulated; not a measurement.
{"formula": "Zr4N5", "space_group": "C2/m", "property": "relaxed structure and formation energy", "method": {"name": "r²SCAN", "program": "dft", "known_error": "On compounds other than oxides and halides in our tests, it missed measured formation enthalpies by 0.06 eV per atom and volumes by 1.6% on average. Its competing phases and elements may have used any of our builds. Put on one zero, their energies agreed within 0.13 meV per atom in nine of ten, but about one magnetic run in fifty ended in another state."}, "notes": ["A learned potential took the relaxation's first steps, and DFT finished it. No distortion of lower symmetry was looked for, except any that an order of spins or orbitals brings, so the crystal may be unstable against one.", "The hull is built from a list of measured and predicted phases of these elements, in the same method. Most of those were relaxed by a learned potential and then loosely by DFT, which in a few left the potential's cell as it was.", "In our tests the cohesive energies of 22 transition metals missed by 0.4 eV per atom on average, and a compound carries its elements' errors in proportion.", "The states at the Fermi level are averaged over about 0.1 eV.", "A label such as Zr1 counts that element's sites, in the structure's order.", "The formation energy is relative to ω-Zr (lower in r²SCAN than its usual form) and N₂ molecules.", "Our list of phases has no other structure of this formula, so none was compared."], "values": {"formation_energy_eV_per_atom": -1.845, "energy_above_hull_meV_per_atom": 0, "cohesive_energy_eV_per_atom": 7.03, "band_gap_eV": 0.0, "states_at_fermi_level_per_eV_per_atom": 0.22, "unenhanced_sommerfeld_coefficient_mJ_per_K2_per_mol_of_atoms": 0.52, "density_g_per_cm3": 6.07, "volume_Å3_per_atom": 13.21, "magnetic_order": "none", "dimensions_of_bonding": 3, "is_polar": false, "nearest_neighbours_Å": {"Zr–N": 2.1}, "neighbours": {"Zr1": "6 N at 2.10 to 2.45 Å and 9 Zr at 3.16 to 3.39 Å [ZrN₆ octahedron, uneven bonds, angles 82 to 109°]", "Zr2": "6 N at 2.10 to 2.32 Å and 10 Zr at 3.16 to 3.41 Å [ZrN₆ octahedron, uneven bonds, angles 84 to 100°]", "N1": "6 Zr (4 at 2.29 and 2 at 2.45 Å)", "N2": "5 Zr (2 at 2.26, 2 at 2.28 and 1 at 2.32 Å)", "N3": "4 Zr (2 at 2.10 and 2 at 2.19 Å)"}, "lowest_mixture_of_other_formulas": [{"formula": "Zr3N4", "space_group": "Pnma", "share_of_atoms": 0.583, "formation_energy_eV_per_atom": -1.806, "structure_is_from": "the Materials Project"}, {"formula": "Zr7N8", "space_group": "P-1", "share_of_atoms": 0.417, "formation_energy_eV_per_atom": -1.885, "structure_is_from": "OQMD"}], "energy_above_that_mixture_meV_per_atom": -6}, "structure": {"cell": {"a": 10.78, "b": 3.224, "c": 8.121, "beta": 122.56}, "sites": [["Zr", "4i", 0.2327, 0, 0.3178], ["Zr", "4i", 0.4151, 0, 0.1161], ["N", "2a", 0, 0, 0], ["N", "4i", 0.1975, 0, 0.8112], ["N", "4i", 0.3757, 0, 0.6233]], "relaxed_in": "r²SCAN", "before_relaxation": {"source": "a calculated one from the Open Quantum Materials Database", "space_group": "C2/m", "cell": {"a": 10.785, "b": 3.229, "c": 8.126, "beta": 122.2}, "sites": [["Zr", "4i", 0.2291, 0, 0.3162], ["Zr", "4i", 0.4133, 0, 0.1152], ["N", "2a", 0, 0, 0], ["N", "4i", 0.198, 0, 0.8109], ["N", "4i", 0.3788, 0, 0.621]]}}, "notes_on_the_results": {"notes": ["Through its 6 N, Zr1 shares edges with 9 Zr, and corners with 4 Zr (Zr–N–Zr 154 to 180°). Through its 6 N, Zr2 shares edges with 10 Zr, and corners with 5 Zr (Zr–N–Zr 154 to 180°).", "The relaxed crystal is itself among the listed phases, one from OQMD.", "No lower state came from starting with parallel spins."]}, "run_times": {"relaxation_and_ground_state": ["The learned potential PET-MAD, first guess at the structure, which DFT may not use (9 atoms): 9 s on 4 vCPUs (Intel Xeon).", "r²SCAN single point, 2 runs (9 atoms): 6 s (288 k-points, light settings) and 10 s (108 k-points, spin-polarised) on 4 vCPUs (AMD EPYC).", "r²SCAN single point, 3 runs (9 atoms): from 8 s to 9 s (both of those: 288 k-points, spin-polarised, light settings) on 16 vCPUs (AMD EPYC), summing to 25 s.", "r²SCAN relaxation, 2 runs (9 atoms): 11 s (800 k-points, 4 steps) and 13 s (300 k-points, 6 steps) on 16 vCPUs (AMD EPYC).", "r²SCAN single point with band energies (9 atoms, 400 k-points, bands at 482 k-points): 11 s on 16 vCPUs (AMD EPYC).", "Together these used 18 vCPU-minutes."]}}